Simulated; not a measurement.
{"material": "amorphous Zr₆₄Pb₃₆ oxide", "family": "optical oxide films and glasses", "design": {"base": "Zr", "second": "Pb", "second_percent": 36, "third": null, "third_percent": 0, "fourth": null, "fourth_percent": 0}, "nominal_atomic_percent": {"O": 62.12, "Pb": 13.64, "Zr": 24.24}, "method": "One cell of this glass, which learned potentials quenched from the melt and DFT then relaxed. One cell's values scatter about the glass's. Springs kept the hot anions from pairing. So fast a quench leaves more disorder than a real glass has, and the composition may really crystallise or unmix. VASP then calculated the cells in r²SCAN+rVV10 at one k-point, without spin. A cell counts as relaxed if no force is over 0.15 eV/Å. A learned potential proposes how the ions follow a strain or a field, and directions in which it slides are pinned. That can leave one cell's modulus a fifth too high. The moduli are Voigt's averages, an upper bound. Neighbours are counted within 1.32 times the cation's usual distance to its three nearest anions, and their means are over the cations. The mean bond length averages each kind of bond's median. The formation energy is from the elements' crystals and molecules, whose runs had their own cutoff and k-meshes, with no correction. The electrons' responses are plain r²SCAN's. The spectrum is of independent electrons on a finer mesh, with the empty bands raised by HSE06's shift. Tauc's line is fitted where α is 30,000 to 200,000 per cm, and no gap is given where it ends well below the cells' lowest transitions. The index is at 633 nm, from ε∞ in a finite field, with that spectrum's dispersion.", "check_against_measurements": {"summary": "Against measurements on dense films and bulk glasses of oxides and oxynitrides, this method's mean error, and its root-mean-square error in a change, were: density 1% low and 5% (45 cases); Young's modulus 18% low and 21% (29 cases); index 1% high and 3% (34 cases); dielectric constant κ 3% low and 37% (76 cases); Tauc gap 13% low and 23% (31 cases, and 1 with no value). Over amorphous materials of all sorts, they were 1% high and 2% for 50 bond lengths, and 1% high and 13% for 53 coordination numbers. No formation energy or thermal conductivity was compared.", "properties": {"density": {"bar": "met", "least_change_taken_as_resolved": "12%"}, "Young's modulus": {"bar": "missed, with an error in a change of 21% (23% among films), against a bar of 11% and 64% for predicting no change", "least_change_taken_as_resolved": "26%"}, "refractive index": {"bar": "missed, with an error in a change of 4.1% among films, against a bar of 3.5% and 19% for predicting no change", "least_change_taken_as_resolved": "7%"}, "dielectric constant κ": {"bar": "missed, with an error in a change of 37% (45% among films), against a bar of 15% and 90% for predicting no change", "least_change_taken_as_resolved": "57%"}, "Tauc gap": {"bar": "missed, with an error in a change of 23%, against a bar of 9% and 39% for predicting no change", "least_change_taken_as_resolved": "26%"}, "mean bond length": {"bar": "missed, with an error in a change of 2.7% among films, against a bar of 2% and 22% for predicting no change", "least_change_taken_as_resolved": "4%"}, "mean coordination number": {"bar": "missed, with an error in a change of 13% (15% among films), against a bar of 10% and 69% for predicting no change", "least_change_taken_as_resolved": "17%"}}}, "caution": "Some of these results are doubtful; see the notes after them.", "atoms_in_the_cell": {"O": 62, "Pb": 14, "Zr": 24}, "density_g_per_cm3": 6.409, "youngs_modulus_gpa": 64.545, "mean_coordination": 5.5, "mean_bond_length_angstrom": 2.206, "formation_energy_ev_per_atom": -2.918, "bulk_modulus_gpa": 59.301, "shear_modulus_gpa": 24.475, "failures": [], "structure_from_the_learned_potential": {"cubic_cell_side_angstrom": 11.71, "positions_angstrom": {"O": [[4.503, 10.863, 6.291], [8.937, 9.945, 8.988], [6.344, 5.978, 10.464], [3.588, 9.036, 9.914], [6.806, 1.059, 1.964], [5.35, 8.35, 8.072], [8.981, 0.274, 10.43], [8.877, 10.61, 1.396], [2.889, 8.469, 6.901], [1.833, 10.327, 8.216], [9.816, 6.877, 2.787], [2.478, 8.794, 1.498], [8.151, 9.072, 3.366], [1.862, 2.375, 9.877], [7.494, 9.942, 6.447], [8.27, 7.194, 8.274], [9.484, 8.528, 11.51], [6.789, 3.729, 0.431], [4.797, 7.848, 0.154], [0.868, 2.543, 1.022], [3.191, 4.016, 7.42], [7.613, 7.493, 1.356], [2.074, 4.792, 11.341], [3.507, 6.175, 9.202], [10.269, 11.288, 4.452], [6.68, 11.61, 4.366], [11.465, 9.363, 2.27], [1.714, 5.653, 5.679], [5.953, 10.928, 8.518], [1.445, 1.122, 7.051], [4.685, 3.261, 9.575], [6.036, 5.211, 7.786], [7.933, 0.897, 7.614], [0.43, 8.274, 4.831], [3.564, 5.77, 2.114], [3.577, 2.901, 1.837], [7.721, 6.892, 5.37], [5.261, 9.639, 2.397], [4.162, 6.246, 6.058], [9.635, 4.781, 7.161], [4.29, 4.011, 4.702], [1.112, 4.912, 8.512], [0.565, 7.435, 7.612], [11.025, 10.624, 7.195], [10.272, 1.676, 6.877], [3.04, 7.9, 3.883], [1.445, 10.599, 5.19], [6.639, 10.715, 0.293], [0.624, 1.56, 4.329], [6.569, 1.7, 10.459], [1.355, 5.051, 3.227], [3.65, 0.248, 9.19], [1.41, 11.194, 10.927], [1.84, 11.323, 2.688], [8.084, 3.519, 9.029], [6.965, 8.648, 10.267], [5.448, 1.879, 7.061], [11.263, 1.006, 9.341], [7.829, 4.908, 2.885], [9.268, 5.516, 11.438], [5.518, 6.865, 3.473], [7.31, 3.756, 6.077]], "Pb": [[8.148, 1.801, 0.392], [9.724, 4.77, 1.777], [2.531, 0.979, 0.815], [11.424, 6.133, 4.605], [11.257, 0.409, 2.545], [9.391, 9.318, 5.267], [11.534, 2.905, 10.771], [1.458, 9.019, 11.086], [10.855, 6.072, 8.808], [1.047, 3.444, 6.635], [2.778, 0.675, 4.604], [5.858, 3.218, 2.533], [4.524, 10.288, 0.174], [4.944, 8.331, 5.379]], "Zr": [[7.331, 8.981, 8.232], [7.794, 5.741, 6.95], [8.624, 2.86, 7.247], [0.918, 9.225, 6.716], [3.225, 5.681, 4.222], [7.984, 6.972, 11.238], [4.23, 7.745, 2.053], [4.937, 7.425, 9.899], [1.497, 9.329, 3.305], [8.306, 10.227, 11.072], [2.805, 4.166, 9.587], [6.506, 3.928, 10.222], [6.369, 11.649, 6.266], [5.037, 3.934, 6.576], [2.189, 4.228, 1.541], [7.52, 6.776, 3.332], [2.517, 6.446, 7.348], [9.621, 8.71, 1.851], [11.513, 0.476, 5.8], [5.415, 1.168, 8.999], [1.512, 0.468, 9.069], [6.972, 10.802, 2.482], [3.915, 10.049, 8.12], [9.675, 0.07, 8.507]]}}, "structure_relaxed_by_dft": {"cubic_cell_side_angstrom": 11.637, "positions_angstrom": {"O": [[4.475, 10.751, 6.238], [8.902, 9.91, 8.936], [6.357, 5.959, 10.438], [3.559, 8.934, 9.854], [6.774, 1.117, 1.964], [5.337, 8.266, 8.0], [8.96, 0.325, 10.365], [8.821, 10.575, 1.399], [2.887, 8.375, 6.853], [1.83, 10.24, 8.151], [9.817, 6.868, 2.796], [2.461, 8.695, 1.47], [8.092, 9.006, 3.345], [1.856, 2.312, 9.882], [7.467, 9.916, 6.392], [8.211, 7.145, 8.349], [9.475, 8.529, 11.41], [6.728, 3.752, 0.404], [4.791, 7.758, 0.156], [0.802, 2.477, 1.04], [3.137, 4.006, 7.427], [7.649, 7.41, 1.324], [1.962, 4.743, 11.314], [3.462, 6.113, 9.201], [10.188, 11.22, 4.39], [6.603, 11.577, 4.316], [11.422, 9.359, 2.218], [1.691, 5.615, 5.669], [5.934, 10.852, 8.458], [1.466, 1.122, 6.989], [4.632, 3.21, 9.563], [5.98, 5.155, 7.882], [7.876, 0.937, 7.521], [0.427, 8.212, 4.779], [3.503, 5.682, 2.114], [3.51, 2.833, 1.858], [7.648, 6.88, 5.389], [5.235, 9.541, 2.399], [4.179, 6.123, 6.049], [9.581, 4.804, 7.058], [4.156, 3.897, 4.691], [1.061, 4.846, 8.513], [0.557, 7.368, 7.562], [10.969, 10.569, 7.148], [10.225, 1.692, 6.761], [3.038, 7.823, 3.873], [1.426, 10.541, 5.127], [6.579, 10.72, 0.297], [0.651, 1.582, 4.259], [6.598, 1.722, 10.354], [1.287, 4.998, 3.247], [3.618, 0.206, 9.182], [1.309, 11.08, 10.841], [1.897, 11.258, 2.624], [8.092, 3.544, 8.922], [6.901, 8.653, 10.219], [5.364, 1.868, 7.034], [11.19, 1.067, 9.228], [7.876, 4.853, 2.911], [9.305, 5.502, 11.337], [5.512, 6.746, 3.426], [7.195, 3.798, 6.036]], "Pb": [[8.135, 1.867, 0.42], [9.761, 4.755, 1.768], [2.555, 0.978, 0.717], [11.283, 6.077, 4.654], [11.23, 0.416, 2.417], [9.354, 9.247, 5.233], [11.411, 2.918, 10.693], [1.39, 8.912, 11.015], [10.766, 6.048, 8.8], [0.962, 3.393, 6.587], [2.813, 0.748, 4.512], [5.815, 3.242, 2.519], [4.467, 10.174, 0.173], [4.951, 8.262, 5.35]], "Zr": [[7.285, 8.969, 8.184], [7.72, 5.729, 6.98], [8.586, 2.881, 7.128], [0.92, 9.153, 6.656], [3.172, 5.611, 4.21], [8.021, 6.956, 11.098], [4.207, 7.638, 2.038], [4.93, 7.335, 9.829], [1.511, 9.276, 3.277], [8.256, 10.222, 11.004], [2.756, 4.112, 9.578], [6.477, 3.922, 10.101], [6.304, 11.61, 6.215], [4.965, 3.939, 6.545], [2.088, 4.144, 1.579], [7.51, 6.726, 3.321], [2.486, 6.363, 7.344], [9.584, 8.677, 1.823], [11.462, 0.454, 5.692], [5.366, 1.161, 8.969], [1.487, 0.447, 8.997], [6.917, 10.749, 2.462], [3.888, 9.957, 8.077], [9.609, 0.109, 8.422]]}}, "notes_on_the_results": {"known_limit": "In the comparison with measurements, five of nine films with much La or Zr had a calculated κ of 1.6 to 1.8 times the measured one, though two of LaLuO₃ had a third too little. So a rise in κ that comes from adding either may not be real. "}, "run_times": ["melt and quench on the learned potential PET-MAD-S 1.6 (with VASP's single points, to correct its pressure), 6 runs (98 to 100 atoms): 6,978 to 7,746 s each on 4 vCPUs (AMD EPYC).", "r²SCAN+rVV10 relaxation in VASP, 6 runs (98 to 100 atoms): 680 to 1,898 s each on 16 vCPUs (AMD EPYC, Intel Xeon).", "r²SCAN response to a field in VASP, 4 runs (98 to 100 atoms): 2,257 to 3,272 s each on 16 vCPUs (AMD EPYC).", "r²SCAN response to a field in VASP (again, by damped steps, as the Born charges had missed their sum rule), 4 runs (98 to 100 atoms): 2,441 to 2,790 s each on 16 vCPUs (Intel Xeon).", "r²SCAN+rVV10 force constants in VASP, 4 runs (98 to 100 atoms): 749 to 1,149 s each on 16 vCPUs (AMD EPYC).", "r²SCAN+rVV10 elastic constants in VASP, 6 runs (98 to 100 atoms): 1,317 to 1,886 s each on 16 vCPUs (AMD EPYC, Intel Xeon).", "HSE06 levels in VASP, 4 runs (98 to 100 atoms): 342 to 454 s each on 16 vCPUs (AMD EPYC, Intel Xeon).", "r²SCAN optical spectrum in VASP, 4 runs (98 to 100 atoms): 1,211 to 2,054 s each on 16 vCPUs (AMD EPYC, Intel Xeon)."]}